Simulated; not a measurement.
{"formula": "GaPO4", "space_group": "P3_121", "property": "Pockels effect", "method": {"name": "r²SCAN perturbation theory for χ⁽²⁾, the Raman tensors, the Born charges and the vibrations at Γ, in a clamped cell at 0 K and at low optical frequency", "program": "The DFT code, with our own scripts for combining those by Veithen, Gonze and Ghosez's formula", "known_error": "In our tests on ten bulk crystals with gaps over 1.5 eV in r²SCAN, a main entry was typically 16% from the measured one and 0.6 to 1.3 times it, but three or four times off against films of AlN and GaN, and other entries were rougher."}, "notes": ["r is in Voigt's notation, with x along a and z along c. Symmetry gives the entries that aren't listed, and all change sign in the inverted crystal.", "Each largest value is over all polarisations of the light and directions of the field. The field's sense, which isn't given, is the one that makes r positive, and its parts' signs follow that.", "A field E changes the refractive index n by −n³rE/2.", "The remaining notes are on the crystal's structure and ground state.", "The gap in r²SCAN is typically 20 to 30% too narrow, by our tests."], "structure": {"cell": {"a": 4.904, "c": 11.082}, "sites": [["Ga", "3a", 0.4561, 0, "1/3"], ["P", "3b", 0.4559, 0, "5/6"], ["O", "6c", 0.0886, 0.6808, 0.2746], ["O", "6c", 0.1343, 0.7259, 0.7951]], "relaxed_in": "r²SCAN", "starting_structure": "a measured one from the Crystallography Open Database"}, "values": {"largest_r_pm_per_V": 0.7, "largest_n3r_pm_per_V": 2.93, "largest_n3r_over_the_permittivity_along_the_field_pm_per_V": 0.52, "of_the_largest_r": {"light_polarised": "at θ = 81° from z and φ = 30° from x", "field": "along b", "electrons_part_pm_per_V": 0.55, "ions_part_pm_per_V": 0.16, "clamped_permittivity_along_the_field": 5.62, "vibrations_that_give_most": [{"frequency_cm-1": 97, "part_pm_per_V": 0.25, "kinetic_energy": "45% on O, 35% on Ga and 19% on P"}, {"frequency_cm-1": 116, "part_pm_per_V": -0.12, "kinetic_energy": "82% on O and 17% on Ga"}, {"frequency_cm-1": 234, "part_pm_per_V": 0.11, "kinetic_energy": "68% on Ga and 30% on O"}]}, "r_pm_per_V": {"r11": -0.69, "r41": -0.11}, "electrons_parts_pm_per_V": {"r11": -0.56, "r41": 0.0}, "ions_parts_pm_per_V": {"r11": -0.12, "r41": -0.11}, "refractive_indices_for_light_polarised": {"across c": 1.607, "along c": 1.626}}, "measured": ["Measured: refractive index 1.599 (single crystal, in the basal plane).", "Measured: refractive index 1.611 (single crystal, along c)."], "ground_state": {"method": "r²SCAN", "program": "dft", "energy_above_hull_meV_per_atom": 0, "magnetic_order": "none"}, "notes_on_the_results": {"notes": ["The electrons' response keeps r²SCAN's own gap, which is about 5.4 eV on its k-mesh, though a mesh can miss the band edges. The cell is clamped, as above its acoustic resonances, so the part that a piezoelectric strain adds is left out.", "The product n³r is largest for about the same light and field as r.", "The ratio of n³r to the clamped permittivity along the field is largest for about the same light and field as r."]}, "run_times": {"this_property": ["r²SCAN DFPT Raman tensors and χ⁽²⁾ with their ground state (18 atoms, 32 k-points, further k-points of its own for the field's response): 28 s on 16 vCPUs (AMD EPYC).", "r²SCAN DFPT Γ-point phonons, permittivity and Born charges with their ground state (18 atoms, 50 k-points, further k-points of its own for the field's response): 2.3 min on 4 vCPUs (Intel Xeon Platinum 8259CL).", "Together these used 17 vCPU-minutes."]}}